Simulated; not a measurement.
{"formula": "Rb2GeB4O9", "space_group": "P2_1", "property": "spin–orbit splittings at the band edges", "method": {"name": "r²SCAN with spin–orbit coupling", "program": "dft", "known_error": "In our tests on 11 semiconductors with no atom heavier than tellurium, r²SCAN's split-off energies were typically 5% under the measured ones (in Carrier and Wei, arXiv:cond-mat/0403409), while its gaps are usually too narrow, and its spin splittings have had only one test against measurement (Sakano et al., arXiv:1205.3005)."}, "notes": ["The bands, and so the gap, were made self-consistent with spin–orbit coupling, with no atom moved.", "Coordinates of k are in the reciprocal axes of the conventional cell.", "The remaining notes are on the crystal's structure and ground state.", "The gap in r²SCAN is typically 20 to 30% too narrow, by our tests."], "structure": {"cell": {"a": 6.623, "b": 9.941, "c": 13.247, "beta": 90.39}, "sites": [["Rb", "2a", 0.2069, 0, 0.1266], ["Rb", "2a", 0.2456, 0.7248, 0.3843], ["Rb", "2a", 0.2719, 0.7218, 0.8643], ["Rb", "2a", 0.2787, 0.9426, 0.6182], ["Ge", "2a", 0.2424, 0.2161, 0.3699], ["Ge", "2a", 0.2553, 0.2257, 0.8837], ["B", "2a", 0.0062, 0.5281, 0.1754], ["B", "2a", 0.0985, 0.5527, 0.6613], ["B", "2a", 0.1578, 0.39, 0.0442], ["B", "2a", 0.1634, 0.4115, 0.5157], ["B", "2a", 0.3063, 0.3907, 0.2074], ["B", "2a", 0.3637, 0.4173, 0.7447], ["B", "2a", 0.4303, 0.5495, 0.5934], ["B", "2a", 0.4559, 0.5297, 0.0754], ["O", "2a", 0.0155, 0.9754, 0.9195], ["O", "2a", 0.0224, 0.4637, 0.5792], ["O", "2a", 0.0643, 0.1314, 0.2967], ["O", "2a", 0.0826, 0.3095, 0.9591], ["O", "2a", 0.0916, 0.3115, 0.4531], ["O", "2a", 0.1169, 0.1332, 0.7932], ["O", "2a", 0.1419, 0.4825, 0.2448], ["O", "2a", 0.1696, 0.4614, 0.7464], ["O", "2a", 0.2336, 0.3087, 0.1253], ["O", "2a", 0.2657, 0.6331, 0.6264], ["O", "2a", 0.3159, 0.4854, 0.0073], ["O", "2a", 0.3589, 0.4542, 0.5122], ["O", "2a", 0.3909, 0.3123, 0.2894], ["O", "2a", 0.4028, 0.1248, 0.4495], ["O", "2a", 0.4158, 0.1287, 0.9609], ["O", "2a", 0.4294, 0.3208, 0.8133], ["O", "2a", 0.4744, 0.4813, 0.1711], ["O", "2a", 0.494, 0.9637, 0.3203]], "relaxed_in": "r²SCAN", "starting_structure": "a measured one from the Crystallography Open Database"}, "values": {"r²SCAN_gap_without_the_coupling_eV": 4.89, "r²SCAN_gap_with_the_coupling_eV": 4.89, "valence_top_at": "zone-boundary point k = (0, 0, 0.5)", "conduction_bottom_at": "Γ", "valence_spin_splitting_meV": 0, "valence_spin_splitting_coefficient_α_eV_Å": "under 0.05", "conduction_spin_splitting_meV": 0, "conduction_spin_splitting_coefficient_α_eV_Å": "under 0.05"}, "ground_state": {"method": "r²SCAN", "program": "dft", "energy_above_hull_meV_per_atom": 0, "magnetic_order": "none"}, "notes_on_the_results": {"notes": ["Without the coupling, neither edge is a threefold level that lies clear of the other bands, so no split-off energy is given.", "Spins at the valence edge: the band's two branches lie within 1 meV of each other. Near the zone-boundary point k = (0, 0, 0.5) they have no splitting that is linear in k, or one with a coefficient under 0.05 eV Å.", "Spins at the conduction edge: the band's two branches lie within 1 meV of each other. Near Γ they have no splitting that is linear in k, or one with a coefficient under 0.05 eV Å."]}, "run_times": {"this_property": ["r²SCAN+SOC single point with band energies (64 atoms, 12 k-points, with a search for the band edges over many further k-points): 6.6 min on 16 vCPUs (AMD EPYC)."]}}